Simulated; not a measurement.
{"step": "Mo(NH2)F5* → Mo(NH2)F4* + F*", "face": "β-Mo₂N(001)", "about": "Part of a network of reactions for the thermal atomic layer deposition of Mo2N on itself. The slab was cut from the crystal at rev-vdW-DF2's lattice (a = 4.244, c = 7.987 Å), and is 10.3 Å thick, with its lowest 67% of atoms held and Mo and N outermost. In rev-vdW-DF2 it had the lowest surface energy of 12 endings with the film's own formula, of 8 low-index faces that aren't polar, each in its smallest cell. In rev-vdW-DF2's tests of this slab with Cl, CO and an adatom, a finer k-mesh than the energies' moved an energy of adsorption by up to 0.03 eV (1.3%), a wider cell (where the site was the same) by 0.01 eV (0.4%), and more held layers by 0.01 eV (0.6%), where the percentages are of those energies' mean size. In rev-vdW-DF2 3.5% of the bulk crystal's phonon modes are imaginary, down to 125i cm⁻¹, so it may distort, though this slab didn't. By that functional's static energies this ending would take up more N wherever the film is stable, so a lone fragment here binds to a face that would probably be partly covered. Vibrations are taken on a rigid slab, so by the reduced mass the stretch of a bond to one of its N, other than H's, can be a quarter or more too low. The film is taken to be this form of the crystal, though it may grow in another, or be amorphous.", "method": "Plane-wave PAW DFT in our DFT code. rev-vdW-DF2 made the structures and vibrations, from starts that learned potentials proposed, and r²SCAN+rVV10, optB88-vdW and RPBE are single points on those structures. optB88-vdW is close kin to rev-vdW-DF2, so their agreement shows little, and RPBE has no dispersion, so it binds large fragments too weakly. A star marks what is adsorbed. Each fragment is alone in its cell on a clean face, where a film that grows is crowded and rough. Energies are electronic, with no zero-point energy unless they say so. The slab is Mo72N36, with its lowest 72 atoms held, in a cell of 1.08 nm² by 27.5 Å, with a dipole correction. Its k-mesh is 2×2 shifted for structures and 3×3 shifted for energies, which are extrapolated from a Gaussian smearing of 0.2 eV. Each energy had a search for lower electronic states. rev-vdW-DF2's also tested for a magnet, and the other methods have spin only where it found one. Wavenumbers are with the slab held still, so by the reduced mass the stretch of a bond to one of its atoms is too low, by up to about half where that atom is much the lighter. Reactants and products are each at their lowest found, and apart, from runs that aren't among those timed here. Atoms count as bonded within 1.22 times the sum of their covalent radii plus 0.1 Å, and hollows of different stacking aren't told apart.", "search": "The learned potential PET-MAD began 18 scans and 40 guesses with the bonds half made, and refined the lowest, which it also tried at 24 other places. Another learned potential climbed from 32 copies of the lowest tops. DFT tried 4 of the lowest paths, and a lower one may exist. Moves between sites and conformers are taken to be faster than the step. One calculator jumped between all these structures, which is the likely cause of any warning on its trajectory's energy.", "known_errors": ["Against 15 barriers of small molecules on Ru, Rh, Ir and NiAl, derived from measurements (three are those of functionals that match molecular beams, one of them RPBE), the mean absolute error was 0.41 eV (46% of the mean size) in rev-vdW-DF2, 0.50 (55%) in r²SCAN+rVV10, 0.35 (39%) in optB88-vdW and 0.16 (18%) in RPBE. On average rev-vdW-DF2 put the 7 from the gas 0.56 eV (77%) too low, the 5 splittings on the surface 0.29 eV (31%) too low and the 3 recombinations 0.28 eV (22%) too high. In rev-vdW-DF2, 29 differences between them of over 0.2 eV (0.87 on average) were 58% off, and 86% had the right sign. So rev-vdW-DF2 missed our pass mark (0.2 eV and 25%, with differences under 50% off and 85% right in sign). RPBE met it. Trends between faces are barely tested. No measured case had a halogen, a precursor or a large ligand, or was on Mo or a silicide.", "In all 26 whole reactions that were checked against tabulated enthalpies (of metal halides, carbonyls and RuO₄), all four methods put the way from the gaseous precursor to the film too far uphill, by a mean 1.6 to 1.9 eV a molecule (47% to 57% of the mean size). Their spread doesn't show this error, and how it's shared among the steps is unknown.", "A random 162 steps were searched again on PET-MAD alone, about three times as hard and from another seed. In rev-vdW-DF2 its top was over 0.1 eV lower (about 14% of a typical barrier) in 24, and that much higher in 11. Only 10 of the lower ones were converged saddles that lead to the products, and those were at most 0.5 eV lower.", "As a test of the program alone, VASP made r²SCAN+rVV10 single points on the same structures for 1099 steps of smaller fragments without spin. Its barriers differed from our DFT code's by a mean 0.004 eV (0.6% of their mean size), and by at most 0.03."], "outcome": "The top is a saddle that was converged on DFT's forces, with a negative curvature along its mode. DFT relaxations from its two sides gave the structures before and after it. Those could stop at 0.05 eV/Å, so either may be a shelf and no true minimum.", "top_above_the_reactants_eV": {"rev-vdW-DF2": 0.22, "r²SCAN+rVV10": 0.43, "optB88-vdW": 0.27, "RPBE": 0.67, "range": "0.45 eV, 113% of their mean size (0.21 eV without RPBE)"}, "reaction_energy_eV": {"rev-vdW-DF2": -2.23, "r²SCAN+rVV10": -2.3, "optB88-vdW": -2.15, "RPBE": -2.11, "range": "0.19 eV, 9% of their mean size (0.15 eV without RPBE)", "signs": "agree"}, "rates": {"about": "By transition-state theory, at kT/h over the highest in free energy of the top and the two sides, with no tunnelling, diffusion or count of equivalent paths. Where two fragments meet, a constant is per site, and is to be multiplied by both coverages. The adsorbate's atoms vibrate harmonically on a rigid slab, with imaginary modes and those under 50 cm⁻¹ raised to that, which understates the entropy of what is loosely bound.", "°C": [200, 300, 400], "forward": {"rev-vdW-DF2_zero_point_change_to_the_top_eV": -0.02, "rev-vdW-DF2_prefactor_over_the_top_at_300_°C_per_s": "9.7e+11", "log10_rate_constant_per_s": {"rev-vdW-DF2": [9.8, 10.2, 10.5], "r²SCAN+rVV10": [7.6, 8.4, 9.0], "optB88-vdW": [9.3, 9.8, 10.1], "RPBE": [5.0, 6.3, 7.1], "range": [4.8, 3.9, 3.4], "range_without_RPBE": [2.2, 1.8, 1.5]}}, "backward": {"rev-vdW-DF2_zero_point_change_to_the_top_eV": -0.03, "rev-vdW-DF2_prefactor_over_the_top_at_300_°C_per_s": "5.2e+12", "log10_rate_constant_per_s": {"rev-vdW-DF2": [-13.1, -8.5, -5.4], "r²SCAN+rVV10": [-16.1, -11.0, -7.5], "optB88-vdW": [-12.8, -8.4, -5.2], "RPBE": [-16.7, -11.5, -7.9], "range": [3.9, 3.1, 2.7], "range_without_RPBE": [3.3, 2.6, 2.3]}}}, "in_rev-vdW-DF2": {"apart": {"Mo(NH2)F5*": "Mo to 2 Mo; F to 1 Mo (×3); N to 1 Mo", "Mo(NH2)F4*": "Mo to 4 Mo; F to 1 Mo (×3); N to 1 Mo", "F*": "F to 1 Mo"}, "along_the_path": {"before": {"eV_against_the_top_on_the_structures_mesh": -0.14, "parting_Mo1–F2_Å": 2.07, "bonded": "Mo to 4 Mo and 1 N; F to 1 Mo (×4); N to 1 Mo"}, "top": {"eV_against_the_top_on_the_structures_mesh": 0.0, "parting_Mo1–F2_Å": 2.45, "bonded": "Mo to 4 Mo and 1 N; F to 1 Mo (×4); N to 1 Mo"}, "after": {"eV_against_the_top_on_the_structures_mesh": -1.38, "parting_Mo1–F2_Å": 4.27, "bonded": "Mo to 4 Mo and 1 N; F to 1 Mo (×4); N to 1 Mo"}}, "at_the_top": {"bonds_to_the_slab_Å": {"Mo1–N(s)": [2.14], "Mo1–Mo(s)": [2.57, 2.92, 3.17, 3.4], "F2–Mo(s)": [2.22], "F3–Mo(s)": [2.12], "F4–Mo(s)": [2.14], "F5–Mo(s)": [2.16], "N7–Mo(s)": [2.15]}, "own_bonds_Å": {"Mo1–F2": 2.45, "Mo1–F3": 2.06, "Mo1–F4": 2.13, "Mo1–F5": 2.03, "Mo1–F6": 1.91, "Mo1–N7": 2.07, "N7–H8": 1.03, "N7–H9": 1.02}, "bader_charge_e": -1.59, "bader_charges_e": {"Mo1": 2.09, "F2": -0.71, "F3": -0.66, "F4": -0.69, "F5": -0.64, "F6": -0.61, "N7": -1.12, "H8": 0.39, "H9": 0.39}, "work_function_eV": {"clean": 4.15, "with_it": 5.03}, "d_band_centre_of_the_bonded_atoms_when_clean_eV": -0.3, "largest_move_of_a_slab_atom_Å": 0.3, "wavenumbers_cm-1": "218i 67 96 110 142 173 184 212 233 266 276 289 315 335 343 368 409 420 449 543 592 608 759 829 1463 3336 3426", "structure_Å": "Mo1 0.00 0.00 1.77; F2 0.48 2.39 1.54; F3 0.96 -1.82 1.71; F4 -1.51 -1.50 1.81; F5 1.96 0.53 1.80; F6 0.16 0.14 3.66; N7 -1.80 1.03 1.87; H8 -1.69 1.93 2.34; H9 -2.50 0.47 2.37; Mo(s) -1.80 1.06 -0.28; Mo(s) 1.23 -1.98 -0.39; N(s) -0.35 -0.54 -0.28; Mo(s) -1.89 -2.00 -0.23; Mo(s) 1.27 1.17 -0.14"}}, "doubts": ["Some of these results are doubtful; see the notes after them."], "notes_on_the_results": {"doubts": ["Mo(NH2)F5* has a moment in r²SCAN+rVV10 that differs from rev-vdW-DF2's by over 2 μB, so that energy may include the slab's own magnetism.", "Mo(NH2)F4* has a moment in r²SCAN+rVV10 that differs from rev-vdW-DF2's by over 2 μB, so that energy may include the slab's own magnetism."]}, "run_times": ["a search for a fragment's poses with the learned potential PET-MAD (117 atoms): 1,730 s on 16 vCPUs (Intel Xeon).", "a search for a step's saddles with the learned potential PET-MAD (117 atoms): 1,996 s on 16 vCPUs (AMD EPYC).", "rev-vdW-DF2 search for a saddle and its ends in our DFT code, with the learned potential PET-MAD choosing the steps, 2 runs (117 atoms): 1,475 to 1,811 s each on 16 vCPUs (AMD EPYC, Intel Xeon).", "rev-vdW-DF2 relaxation of a slab in our DFT code (108 atoms): 56 s on 16 vCPUs (AMD EPYC).", "rev-vdW-DF2 single point on a slab in our DFT code, with a search for lower electronic states, 3 runs (108 to 117 atoms): 31 to 2,071 s each on 16 vCPUs (AMD EPYC, Intel Xeon).", "r²SCAN+rVV10 single point on a slab in our DFT code, with a search for lower electronic states, 2 runs (108 to 117 atoms): 227 to 510 s each on 16 vCPUs (AMD EPYC, Intel Xeon).", "optB88-vdW single point on a slab in our DFT code, with a search for lower electronic states, 2 runs (108 to 117 atoms): 95 to 129 s each on 16 vCPUs (Intel Xeon).", "RPBE single point on a slab in our DFT code, with a search for lower electronic states, 2 runs (108 to 117 atoms): 122 to 206 s each on 16 vCPUs (Intel Xeon).", "searches for saddles and their ends with a learned potential, and not DFT (117 atoms): 45 s on one shared H100.", "rev-vdW-DF2 force constants of an adsorbate by finite differences in our DFT code, 2 runs (117 atoms): 785 to 1,852 s each on 16 vCPUs (Intel Xeon)."]}